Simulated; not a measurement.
{"formula": "Cu6NbVSe8", "space_group": "P-42m", "property": "band gap under pressure", "method": {"name": "r²SCAN, from cells of slightly less and more volume with the shape and atoms relaxed, at 0 K", "program": "dft", "known_error": "In our tests of r²SCAN on nine mostly stiff crystals without moments, the gap's dE/d ln V was on average 1.0 eV from the measured one and its dE/dP 7 meV per GPa, though a soft crystal's error per GPa can be many times that."}, "notes": ["The remaining notes are on the crystal's structure and ground state.", "r²SCAN puts Cu's and Ag's filled d levels too high, so such a compound's gap is typically 0.6 to 1.1 eV too narrow, and can close."], "caution": "Some of these results are doubtful; see the notes after them.", "structure": {"cell": {"a": 5.624, "c": 11.238}, "sites": [["Cu", "2e", 0.5, 0, 0], ["Cu", "2f", 0.5, 0, 0.5], ["Cu", "2g", 0, 0, 0.2523], ["Nb", "1a", 0, 0, 0], ["V", "1c", 0, 0, 0.5], ["Se", "4n", 0.2414, 0.2414, 0.38], ["Se", "4n", 0.2509, 0.2509, 0.8738]], "relaxed_in": "r²SCAN", "starting_structure": "a calculated one from the Materials Project"}, "values": {"gap_slope_with_pressure_meV_per_GPa": 15.3, "gap_slope_with_log_volume_eV": -0.59, "least_direct_gap_slope_with_log_volume_eV": null, "hydrostatic_bulk_modulus_GPa": 38.9}, "ground_state": {"method": "r²SCAN", "program": "dft", "energy_above_hull_meV_per_atom": 0, "band_gap_eV": 1.06, "magnetic_order": "none"}, "notes_on_the_results": {"notes": ["With 2% less and more volume (steps of 0.02 in ln V), and the shape and atoms relaxed, the pressure changes by +0.81 and −0.74 GPa, which is a bulk modulus of 38.9 GPa. Each 1% of volume changes a by 0.33% and c by 0.33%.", "The r²SCAN gap changes by +11 meV when squeezed and by −13 meV when stretched, so dE/d ln V is −0.59 eV and dE/dP is 15.3 meV per GPa.", "The least direct gap is given no slope, since the cell folds the bands of a smaller one.", "A slope of under 1 eV in the volume is within the method's error, so even its sign is unsure."]}, "run_times": {"this_property": ["r²SCAN relaxation in a fixed cell, 5 runs (16 atoms, 128 k-points): from 15 s (1 step) to 38 s (3 steps) on 16 vCPUs (AMD EPYC), summing to 2.0 min.", "r²SCAN single point with band energies (16 atoms, 32 k-points, bands at 15 k-points): 25 s on 4 vCPUs (AMD EPYC).", "r²SCAN single point with band energies, 2 runs (16 atoms, 32 k-points, bands at 46 k-points): 14 to 15 s each on 16 vCPUs (AMD EPYC).", "Together these used 42 vCPU-minutes."]}}